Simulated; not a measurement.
{"formula": "Mg3WO6", "space_group": "R-3", "property": "elastic stiffness", "method": {"name": "r²SCAN, from the stresses under strains of about 1% with the atoms relaxed, at 0 K", "program": "dft", "known_error": "In our tests of r²SCAN on semiconductors and insulators without moments, the bulk modulus was typically 6% from the measured one (167 crystals), and the shear modulus 4%, mostly too high (57)."}, "notes": ["The constants are the independent ones, in Voigt's notation, with x along a and y in the plane of a and b.", "The first three moduli are a polycrystal's, as Hill's means of Reuss's and Voigt's bounds, and they give the sound speeds and the Debye temperature. The hydrostatic bulk modulus is a single crystal's, in the limit of zero pressure. The minimum conductivity is Cahill's estimate of what vibrations alone would carry in the same solid fully disordered, at high temperature, and isn't the crystal's.", "An elastically stable crystal can still have unstable vibrations.", "The values leave out spin–orbit coupling.", "The remaining notes are on the crystal's structure and ground state.", "In a wide-gap oxide of Ti, V, Nb, Ta, Mo or W, the gap in r²SCAN is typically 0 to 15% below the measured edge of absorption, by our tests.", "With spin–orbit coupling a gap in r²SCAN is usually too narrow, so it needn't be nearer the real one than the gap without."], "structure": {"cell": {"a": 8.619, "c": 10.155}, "sites": [["Mg", "18f", 0.0423, 0.2698, 0.2075], ["W", "3a", 0, 0, 0], ["W", "3b", 0, 0, 0.5], ["O", "18f", 0.0211, 0.1862, 0.8859], ["O", "18f", 0.0248, 0.1979, 0.3974]], "relaxed_in": "r²SCAN", "starting_structure": "a calculated one from the Alexandria database"}, "values": {"bulk_modulus_GPa": 146, "shear_modulus_GPa": 73.0, "young_modulus_GPa": 188, "poisson_ratio": 0.29, "elastically_stable": true, "elastic_constants_GPa": {"C11": 257, "C12": 100, "C13": 98.7, "C33": 213, "C44": 81.7, "C14": -9.7, "C15": 26.0}, "density_g_per_cm3": 5.38, "hydrostatic_bulk_modulus_GPa": 146, "bulk_modulus_bounds_GPa": [146, 147], "shear_modulus_bounds_GPa": [69.0, 76.9], "universal_anisotropy_index": 0.58, "bulk_over_shear_modulus": 2.0, "young_moduli_along_x_y_z_GPa": [182, 182, 158], "linear_compressibilities_along_x_y_z_per_TPa": [2.02, 2.02, 2.83], "longitudinal_sound_speed_km_per_s": 6.73, "transverse_sound_speed_km_per_s": 3.68, "mean_sound_speed_km_per_s": 4.11, "debye_temperature_K": 552, "minimum_lattice_thermal_conductivity_W_per_m_K": 1.6}, "ground_state": {"method": "r²SCAN", "program": "dft", "energy_above_hull_meV_per_atom": 33, "magnetic_order": "none"}, "run_times": {"this_property": ["r²SCAN relaxation in a fixed cell for the elastic constants, 5 runs (20 atoms, 108 k-points): from 7 s (2 steps) to 21 s (5 steps) on 16 vCPUs (AMD EPYC), summing to 84 s."]}}